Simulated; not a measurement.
{"formula": "YScAgIn", "space_group": "F-43m", "property": "optical response and colour of a metal", "method": {"name": "r²SCAN", "program": "dft", "known_error": "In our tests on 21 metals, its reflectance near 633 nm missed the measured one by 4 percentage points in the median, but by 19 to 28 in copper, TiN and AuAl₂, and in an earlier test by 38 in VN."}, "notes": ["The spectrum is that of independent particles, without local fields or spin–orbit coupling. The free electrons' damping isn't calculated, but taken as 0.1 eV. The transitions between bands are smeared by 0.1 eV, and their lifetimes, which would smooth peaks and dips, are left out.", "A reflectance is a flat surface's at normal incidence, and the colour is that of its mirror reflection in daylight. They and ε are means over polarisations. The film is free-standing and has that mean ε, and the sunlight is AM1.5G. The sphere is far smaller than the wavelength, and a value for a range is a mean over photon energy. The dip is the lowest clear local minimum from 390 to 750 nm, and its place is only rough.", "r²SCAN puts the filled d bands of Ag too high, so any transitions from them begin too low, in a true metal by some tenths of an eV.", "The lowest plasmon is taken as the first energy at which ε₁ rises through zero with an ε₂ under 2, or under 5 if that zero is sharp. The strongest peak of energy loss can lie far higher. Over 8 eV ε₁ often grazes zero, so the plasmon can be many eV wide, and another zero could have counted. Its energy hasn't been tested against measurement."], "structure": {"cell": {"a": 7.205}, "sites": [["Y", "4a", 0, 0, 0], ["Sc", "4b", 0.5, 0.5, 0.5], ["Ag", "4c", 0.25, 0.25, 0.25], ["In", "4d", 0.75, 0.75, 0.75]], "relaxed_in": "r²SCAN", "starting_structure": "a calculated one from the Alexandria database"}, "values": {"unscreened_plasma_energy_of_free_electrons_eV": 2.9, "lowest_plasmon_eV": 11.87, "interband_onset_eV": null, "reflectance_percent": {"450 nm": 40, "550 nm": 41, "633 nm": 48, "650 nm": 49}, "permittivity_at_633_nm": {"ε1": -0.36, "ε2": 13}, "dip_in_reflectance": {"wavelength_nm": 440, "reflectance_percent": 39}, "interband_ε2": {"0.5 eV": 62, "0.75 eV": 36, "1 eV": 20, "1.25 eV": 18, "1.5 eV": 23, "2 eV": 13, "3 eV": 12, "5 eV": 8.7}, "plasmonic_quality_−ε1/ε2_at_633_nm": 0.03, "colour_CIELAB": {"L*": 71, "a*": 3, "b*": 3, "C*": 4}, "sunlight_absorbed_by_an_opaque_piece_percent": 49, "daylight_through_a_10_nm_film_percent": 36, "absorption_of_a_small_sphere_in_water_um2_per_um3": {"400 to 700 nm": 18, "700 to 1350 nm": 6.7}, "mean_interband_ε2_from_800_to_2500_nm": 30}, "ground_state": {"method": "r²SCAN", "program": "dft", "energy_above_hull_meV_per_atom": 18, "magnetic_order": "none"}, "notes_on_the_results": {"notes": ["The mean ε₁ first rises through zero at 0.36 eV, but with an ε₂ of 41 that is too damped to count as a plasmon. The lowest zero that is sharp, or has little loss, is the plasmon at 11.87 eV.", "Up to 8 eV, the mean ε₂ of the transitions between bands has local peaks of 70 at 0.6 eV, 23 at 1.5 eV, 9.0 at 4.9 eV and 4.5 at 7.6 eV. It is already over 1 at 0.3 eV, the lowest energy that is looked at, so no onset is given. A clear window, in which it stays under 1 just above the plasmon, is looked for only where the plasmon lies under 5 eV.", "Between 0.5 and 5 eV, a small sphere of it in water absorbs with its most prominent peak at 4.51 eV, where its cross-section for each volume is 64 μm² per μm³ and ε is −1.1 + 6.7i. The sphere's plasmon needs ε₁ near −3.5 and a small ε₂."]}, "run_times": {"this_property": ["r²SCAN single point with independent-particle optics (4 atoms, 9×9×9 k-mesh, 65 bands, k·p interpolation between the k-points): 27 s on 4 vCPUs (AMD EPYC)."]}}